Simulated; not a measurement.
{"formula": "Ca2Pd4AuSn3", "space_group": "P-4m2", "property": "orbital make-up of the electronic states", "method": {"name": "r²SCAN, with Löwdin's projections of the states", "program": "our DFT code", "known_error": "In our tests on 61 crystals, our DFT code and VASP agreed within 0.05 eV on a centre and 1 point on a share nine times in ten, but another choice of orbitals often changes a share by 10 to 60% of itself, and typically moves a centre by 0.1 eV, or by 0.3 for an early metal's d and 0.7 for a metal's p."}, "notes": ["Our DFT code projects the states on free atoms' orbitals, made orthogonal by Löwdin's method, and our own script averages over energy, so counts and shares are approximate.", "A shell's centre is the mean energy of the middle 80% of its filled states, over all its element's atoms, and its marks are the means around their 10% and 90% points. Its count includes its share of the bonds, so a formally empty shell has one too.", "Energies are from the Fermi level, and states are counted down to −12 eV, or −17 for Sn 5s and Sn 5p. A shell may have gaps between its marks, so its centre is a mean and needn't be a level. Weight in a distant band can pull a mark far out, and the centre too.", "Densities of states are of both spins, and are converged to about 5%, except beside narrow peaks and in dips. Those at the Fermi level are averaged over about 0.1 eV, so beside a steep edge they take in its tail.", "The rest of the states lies in shells that aren't named, such as most elements' outer s, or in no orbital, as between the atoms. Most metals' empty p shells aren't projected on, so their neighbours' counts and shares take in part of that weight.", "The empty d shell of Ca is projected on for the shares, and not for the counts.", "The d shell of Ca is wide enough to take in part of the neighbours' states, so its weight at the Fermi level can be too high.", "These states are calculated without spin–orbit coupling, which would split Au 5d and Sn 5p."], "structure": {"cell": {"a": 4.267, "c": 11.799}, "sites": [["Ca", "2g", 0, 0.5, 0.2661], ["Pd", "1a", 0, 0, 0], ["Pd", "1b", 0.5, 0.5, 0], ["Pd", "2g", 0, 0.5, 0.6486], ["Au", "1c", 0.5, 0.5, 0.5], ["Sn", "1d", 0, 0, 0.5], ["Sn", "2g", 0, 0.5, 0.8672]], "relaxed_in": "r²SCAN", "starting_structure": "a calculated one from the Alexandria database"}, "values": {"filled_shells": {"Pd 4d": {"electrons_per_atom": 9.4, "centre_eV": -3.24, "lower_mark_eV": -4.7, "upper_mark_eV": -2.0}, "Au 5d": {"electrons_per_atom": 9.7, "centre_eV": -4.61, "lower_mark_eV": -5.4, "upper_mark_eV": -2.4}, "Sn 5s": {"electrons_per_atom": 1.5, "centre_eV": -7.68, "lower_mark_eV": -9.1, "upper_mark_eV": -2.0}, "Sn 5p": {"electrons_per_atom": 3.0, "centre_eV": -3.01, "lower_mark_eV": -5.3, "upper_mark_eV": -0.4}}, "states_at_the_fermi_level_per_eV_per_atom": 0.48, "mean_states_per_eV_per_atom_in_ranges_from_the_fermi_level": {"−1.5 to 0 eV": 0.4, "−0.3 to 0 eV": 0.48, "0 to 0.3 eV": 0.5, "0 to 1.5 eV": 0.46}, "shares_at_the_fermi_level_percent": {"Sn 5p": 42, "Pd 4d": 25, "Ca 3d": 14, "Sn 5s": 3, "Au 5d": 2, "the rest": 15}, "states_at_the_fermi_level_per_eV_per_atom_of_its_element": {"Ca 3d": 0.33, "Pd 4d": 0.29, "Au 5d": 0.087, "Sn 5s": 0.049, "Sn 5p": 0.67}}, "ground_state": {"method": "r²SCAN", "program": "our DFT code", "energy_above_hull_meV_per_atom": 63, "magnetic_order": "none"}, "notes_on_the_results": {"notes": ["Within 1.5 eV of the Fermi level the density of states, per eV and atom and averaged over about 0.1 eV, is highest (0.51) at +0.05 eV. Within 1.5 eV of the Fermi level it is lowest (0.30) at −1.20 eV."]}, "run_times": {"this_property": ["Our DFT code, r²SCAN single point with density of states, 2 runs (10 atoms, 192 k-points, 1,350-point k-mesh for the density of states): 34 to 36 s each on 16 vCPUs (AMD EPYC).", "Of these, the runs added for the analysis of the shells (methods run: r²SCAN) used 9.1 vCPU-minutes.", "Of these, the runs added for the analysis of the Fermi level (methods run: r²SCAN) used 9.6 vCPU-minutes.", "A calculation may also rest on runs that weren't added for it."]}}